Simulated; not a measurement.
{"subject": "Segregation of Ag in place of Si to the (112)[1-10] symmetric tilt boundary of MoSi2 (C11b)", "series": ["Guests in place of Si at the (112)[1-10] symmetric tilt boundary of MoSi2 (C11b), in which the guest changes", "Ag in place of Si at the grain boundaries of MoSi2 (C11b), in which the boundary changes"], "method": "Plane-wave PAW r²SCAN, at a cutoff of 450 eV, with no spin–orbit coupling, zero-point energy or entropy. The periodic cell has 168 sites and one guest for every 0.82 nm² of the boundary, 9.1 Å from its images. Its size is fixed, and its second boundary, whose atoms are held, is 14.1 Å away. The learned potential PET-MAD proposed forms at the boundary from 36 starts. r²SCAN relaxed 4 of those forms, mostly the likeliest to be lowest. The perfect crystal, in a cell of 81 sites, was searched likewise. Throughout, the perfect crystal included, the guest replaces one Si atom. It may prefer another sort of site, which isn't compared here. A guest beside a vacancy wasn't tried, and a large one may lie lower there. Relaxations ran to 0.015 eV/Å, looser than the program's default, on 5 k-points with a Gaussian smearing of 0.25 eV. Each energy is a single point on 24 k-points, at a smearing of 0.15 eV, with a search for lower electronic states, extrapolated to no smearing. In those the program solves a few k-points and interpolates to the rest, which isn't its default, and the search's trials take a coarser mesh. The other cells' meshes are about as dense. The other methods are such single points on r²SCAN's lowest structures, scaled to their own volume of MoSi2: PBEsol (330 eV, lengths × 0.9978) and RPBE (330 eV, lengths × 1.0101). Neighbours are an element's atoms up to 1.25 times as far as its nearest. A segregation energy is a form's energy less that of the guest's lowest form in the perfect crystal, so a negative one means that the boundary binds it. Whether the guest would dissolve or precipitate isn't tested.", "known_errors": "In our tests on 6 cases in conducting compounds, twice the area moved the lowest segregation energy by 0.03 eV on average (3% of the mean size, and at most 0.05 eV), and the change in the work of separation by 0.02 eV on average (2% of the mean size, and at most 0.03 eV). Harder searches on other potentials found a form over 0.05 eV lower, in the bulk or at the boundary, in 1 of 20 random cases, and on the faces in 1 of 20. The wider cells were of NiAl, RuAl and TiN, the searches were in those, ZrN and TaN, and neither had a silicide or an antisite. In MoSi2 and WSi2 a defect's energy can converge slowly with the cell's size. So a weak binding's sign may differ at a lower coverage. For Si sites at this twin the two cells' errors mostly cancel, so the perfect crystal's usual cell is kept. ", "lab_check": "Too few measurements could be compared to pass or fail our segregation energies in conducting compounds. Against the only one, a loosely measured free energy in NiAl, r²SCAN bound the guest too strongly, by 438% of the measured size.", "clean_boundary": {"method": "r²SCAN", "crystal": "C11b", "disorientation_deg": 60.05, "energy_J_m2": 1.623, "excess_volume_A": 0.39, "work_of_separation_J_m2": 3.45, "roomiest_hole_radius_A": 2.3, "roomiest_hole_radius_in_the_bulk_A": 1.73, "repeat_in_coincidence_cells": 1, "found_by": "A search of 1,605 trials on interatomic potentials, ranked by the learned PET-MAD, varied the grains' slide, the boundary's number of atoms and its repeat, at the crystal's composition. r²SCAN relaxed the lowest candidates, and this is the lowest of those that ended soundly, or the simplest that ties with it."}, "in_the_perfect_crystal": [{"form": "in place of Si", "r²SCAN": {"site_without_the_guest": {"neighbours": "9 Si at a mean 2.88 Å and 5 Mo at a mean 2.60 Å", "Voronoi_volume_A3": 13.4}, "guest_to_neighbours_A": {"Si": [2.58, 2.58, 2.58, 2.58, 2.59, 3.17, 3.17, 3.17, 3.17], "Mo": [2.69, 2.74, 2.74, 2.74, 2.74]}, "guest_Voronoi_volume_A3": 13.9, "largest_move_of_the_host_A": 0.12, "guest_Bader_charge_e": -0.4}}], "at_the_boundary": [{"form": "off its site, on the plane, with one Si site left empty 1.5 Å away", "such_places_per_nm2": 9.78, "r²SCAN": {"site_without_the_guest": {"neighbours": "4 Si at a mean 2.48 Å and 4 Mo at a mean 2.62 Å", "Voronoi_volume_A3": 13.9}, "guest_off_that_site_A": 1.51, "guest_to_neighbours_A": {"Si": [2.38, 2.65, 2.65, 2.65, 2.65], "Mo": [2.69, 2.69, 3.22, 3.23, 3.32, 3.33]}, "guest_Voronoi_volume_A3": 16.3, "largest_move_of_the_host_A": 1.78, "guest_Bader_charge_e": -0.28}}, {"form": "in place of Si, 1.3 Å from the plane (the roomiest site)", "such_places_per_nm2": 9.78, "r²SCAN": {"site_without_the_guest": {"neighbours": "5 Si at a mean 2.65 Å and 5 Mo at a mean 2.66 Å", "Voronoi_volume_A3": 14.5}, "guest_to_neighbours_A": {"Si": [2.57, 2.59, 2.59, 2.62, 2.73], "Mo": [2.72, 2.75, 2.78, 2.78, 2.93]}, "guest_Voronoi_volume_A3": 15.5, "largest_move_of_the_host_A": 0.16, "guest_Bader_charge_e": -0.42, "segregation_energy_eV": -0.79}}, {"form": "in place of Si, 2.8 Å from the plane", "such_places_per_nm2": 9.78, "r²SCAN": {"site_without_the_guest": {"neighbours": "9 Si at a mean 2.86 Å and 5 Mo at a mean 2.64 Å", "Voronoi_volume_A3": 13.7}, "guest_to_neighbours_A": {"Si": [2.59, 2.63, 2.63, 2.64, 2.7, 2.85, 2.85], "Mo": [2.72, 2.73, 2.73, 2.81, 2.84]}, "guest_Voronoi_volume_A3": 14.2, "largest_move_of_the_host_A": 0.15, "guest_Bader_charge_e": -0.34, "segregation_energy_eV": -0.42}}, {"form": "in place of Si, 3.6 Å from the plane (the tightest site)", "such_places_per_nm2": 9.78, "r²SCAN": {"site_without_the_guest": {"neighbours": "5 Si at a mean 2.57 Å and 5 Mo at a mean 2.60 Å", "Voronoi_volume_A3": 13.0}, "guest_to_neighbours_A": {"Si": [2.39, 2.53, 2.56, 2.63, 2.63], "Mo": [2.67, 2.72, 2.72, 2.72, 2.77]}, "guest_Voronoi_volume_A3": 13.5, "largest_move_of_the_host_A": 0.15, "guest_Bader_charge_e": -0.44, "segregation_energy_eV": -0.04}}], "cohesion": {"method": "The cell is parted at the weakest cut that was found for the clean boundary (others may be as weak) by 13 Å of vacuum, with a dipole correction, and relaxed. The change in the work of separation is the guest's energy on the faces less that in its lowest form at the boundary (Rice and Wang's measure), so a positive one strengthens it and a negative one embrittles it. This is ideal brittle parting, with no plasticity, and it matters only as far as the guest gathers there. r²SCAN relaxed 4 of the potential's forms on the faces.", "lab_check": "Too few measurements could be compared to pass or fail our changes to cohesion in conducting compounds. r²SCAN had the right sign for 0 of 2 guests that mechanical tests find to strengthen NiAl's boundaries, or for 2 of 2 with the guest left where the cut finds it. No other compound was checked.", "with_the_guest_in_its_lowest_form_on_or_just_under_either_face": {"form": "0.9 Å beyond the outermost plane of a face that ends in Si, with one Si site left empty on the other face", "r²SCAN": {"site_without_the_guest": {"neighbours": "1 Si at a mean 2.34 Å and 3 Mo at a mean 2.57 Å"}, "guest_to_neighbours_A": {"Si": [2.66, 2.89, 3.18, 3.23], "Mo": [2.83, 2.85]}, "largest_move_of_the_host_A": 0.22, "guest_Bader_charge_e": 0.01, "change_in_work_function_eV": -0.3, "segregation_energy_eV": -2.22}, "change_in_work_of_separation_eV_per_guest": {"r²SCAN": -1.31, "PBEsol": -1.15, "RPBE": -1.38}, "at_this_coverage": {"r²SCAN": {"J_m2": -0.26, "percent_of_the_clean_work": -7.4}}, "agreement": "The methods agree on the sign. In r²SCAN, PBEsol and RPBE it lowers the work of separation of the boundary. They span 0.23 eV, or 17% of the largest."}, "with_the_guest_left_where_that_cut_finds_it": "the same form"}, "structure": {"about": "The lowest form at the boundary, relaxed in r²SCAN, in Å, from the guest outwards. The boundary is normal to z.", "cell": [[9.056, 0.0, 0.0], [4.528, 9.035, 0.0], [0.0, 0.0, 28.2]], "atoms": "Ag 0.00 0.00 0.00; Si 0.00 -2.38 0.00; Si -2.23 0.22 1.41; Si -2.23 0.22 -1.41; Si 2.24 0.22 1.41; Si 2.24 0.22 -1.41; Mo 0.00 1.39 -2.30; Mo 0.00 1.39 2.30; Mo -2.41 -2.14 0.00; Mo 2.42 -2.14 0.00; Mo -2.23 2.46 0.00; Mo 2.24 2.46 0.00; Si 0.00 -0.94 3.42; Si 0.00 -0.94 -3.42; Si 0.00 3.50 -1.14; Si 0.00 3.50 1.14; Mo 0.00 -3.29 2.23; Mo 0.00 -3.29 -2.23; Si -2.24 -2.07 2.72; Si -2.24 -2.07 -2.72; Si 2.25 -2.07 -2.72; Si 2.25 -2.07 2.72; Si -2.26 2.44 2.76; Si -2.26 2.44 -2.76; Si 2.27 2.44 2.76; Si 2.27 2.44 -2.76; Mo -2.26 0.18 4.10; Mo -2.26 0.18 -4.10; Mo 2.27 0.18 4.10; Mo 2.27 0.18 -4.10; Si -4.52 -1.02 -1.14; Si -4.52 -1.02 1.14; Si 0.00 1.30 4.78; Si 0.00 1.30 -4.78; Si 0.00 3.55 3.58; Si 0.00 3.55 -3.58; Si -2.30 -4.30 1.37; Si -2.30 -4.30 -1.37; Si 2.31 -4.30 1.37; Si 2.30 -4.30 -1.37; Mo 4.53 1.29 2.22; Mo 4.53 1.29 -2.22; Si 0.00 -3.21 4.78; Si 0.00 -3.21 -4.78; Si 4.53 3.47 -1.14; Si 4.53 3.47 1.14; Si -4.52 -0.97 3.56; Si -4.52 -0.97 -3.56; Mo -4.52 -3.23 2.21; Mo -4.52 -3.23 -2.21; Mo 0.00 -0.95 6.08; Mo 0.00 -0.95 -6.08; Si -2.26 -2.06 5.40; Si -2.26 -2.06 -5.40; Si 2.26 -2.06 5.40; Si 2.26 -2.06 -5.40; Si -2.26 2.46 5.42; Si -2.26 2.46 -5.42; Si 2.27 2.46 5.42; Si 2.27 2.46 -5.42; Mo -2.26 -4.33 4.11; Mo -2.26 -4.33 -4.11; Mo 2.27 -4.33 4.11; Mo 2.27 -4.33 -4.11; Si 4.53 1.30 4.75; Si 4.53 1.30 -4.75; Si 4.53 3.57 -3.55; Si 4.53 3.57 3.55; Si -2.26 0.17 6.71; Si -2.26 0.17 -6.71; Mo 0.00 3.57 6.12; Mo 0.00 3.57 -6.12; Si 2.27 0.17 6.71; Si 2.27 0.17 -6.71; Si -4.52 -3.22 4.76; Si -4.52 -3.22 -4.76; Si 0.00 1.32 7.40; Si 0.00 1.32 -7.40; Mo -4.52 -0.95 6.10; Mo -4.52 -0.95 -6.10; Si 0.00 -3.19 7.40; Si 0.00 -3.19 -7.40; Si -2.26 -4.34 6.71; Si -2.26 -4.34 -6.71; Si 2.27 -4.34 6.71; Si 2.27 -4.34 -6.71; Mo 4.53 3.57 6.10; Mo 4.53 3.57 -6.10; Mo -2.26 -2.07 8.02; Mo -2.26 -2.07 -8.02; Mo 2.27 -2.07 8.02; Mo 2.27 -2.07 -8.02; Mo -2.26 2.44 8.02; Mo -2.26 2.44 -8.02; Mo 2.27 2.44 8.02; Mo 2.27 2.44 -8.02; Si 0.01 -0.96 8.68; Si 0.01 -0.96 -8.68; Si 4.53 1.32 7.40; Si 4.53 1.32 -7.40; Si -4.52 -3.19 7.40; Si -4.52 -3.19 -7.40; Si 0.01 3.56 8.70; Si 0.01 3.56 -8.70; Si -2.26 0.19 9.36; Si -2.26 0.19 -9.36; Si 2.27 0.19 9.36; Si 2.27 0.19 -9.36; Si -4.52 -0.96 8.69; Si -4.52 -0.96 -8.69; Mo 0.01 1.31 10.02; Mo 0.01 1.31 -10.02; Si 4.53 3.56 8.69; Si 4.53 3.56 -8.69; Mo 0.01 -3.20 10.02; Mo 0.01 -3.20 -10.02; Si -2.26 -4.32 9.36; Si -2.26 -4.32 -9.36; Si 2.27 -4.32 9.36; Si 2.27 -4.32 -9.36; Si -2.26 -2.07 10.55; Si -2.26 -2.07 -10.55; Si 2.27 -2.07 10.55; Si 2.27 -2.07 -10.55; Si -2.26 2.45 10.55; Si -2.26 2.45 -10.55; Si 2.27 2.45 10.55; Si 2.27 2.45 -10.55; Mo 4.53 1.31 10.02; Mo 4.53 1.31 -10.02; Si 0.01 -0.95 11.35; Si 0.01 -0.95 -11.35; Mo -4.52 -3.20 10.02; Mo -4.52 -3.20 -10.02; Si 0.01 3.57 11.36; Si 0.01 3.57 -11.36; Mo -2.26 0.19 11.90; Mo -2.26 0.19 -11.90; Mo 2.27 0.19 11.90; Mo 2.27 0.19 -11.90; Si -4.52 -0.95 11.36; Si -4.52 -0.95 -11.36; Si 4.53 3.57 11.35; Si 4.53 3.57 -11.36; Si 0.01 1.23 12.76; Si 0.01 1.23 -12.76; Mo -2.26 -4.33 11.90; Mo -2.26 -4.33 -11.90; Mo 2.27 -4.33 11.90; Mo 2.27 -4.33 -11.90; Si 0.01 -3.29 12.76; Si 0.01 -3.29 -12.76; Si -2.26 -2.01 12.97; Si -2.26 -2.01 -12.97; Si 2.27 -2.01 12.97; Si 2.27 -2.01 -12.97; Si -2.26 2.51 12.97; Si -2.26 2.51 -12.97; Si 2.27 2.51 12.97; Si 2.27 2.51 -12.97; Si 4.53 1.23 12.76; Si 4.53 1.23 -12.76; Si -4.52 -3.29 12.76; Si -4.52 -3.29 -12.76; Mo 0.01 -0.99 14.10; Mo 0.01 3.53 14.10; Mo -4.52 -0.99 14.10; Mo 4.53 3.53 14.10"}, "run_times": ["relaxations with the learned potential PET-MAD, which propose the guest's sites, 3 runs (81 to 168 atoms): 47 to 287 s each on 16 vCPUs (AMD EPYC).", "r²SCAN relaxation, 15 runs (81 to 168 atoms): 65 to 1,681 s each on 8 vCPUs (AMD EPYC, Intel Xeon).", "r²SCAN single point, with a search for lower electronic states, in the DFT code, 2 runs (81 atoms): 302 to 424 s each on 8 vCPUs (AMD EPYC, Intel Xeon).", "PBEsol stresses of the perfect crystal, for its lattice, in the DFT code (3 atoms): 20 s on 16 vCPUs (AMD EPYC).", "PBEsol single point, with a search for lower electronic states, in the DFT code, 2 runs (81 atoms): 114 to 134 s each on 8 vCPUs (AMD EPYC).", "RPBE stresses of the perfect crystal, for its lattice, in the DFT code (3 atoms): 19 s on 16 vCPUs (AMD EPYC).", "RPBE single point, with a search for lower electronic states, in the DFT code, 2 runs (81 atoms): 139 s each on 8 vCPUs (AMD EPYC).", "r²SCAN single point, with a search for lower electronic states, in the DFT code, 5 runs (168 atoms): 40 to 50 s each on one H200.", "PBEsol single point, with a search for lower electronic states, in the DFT code, 2 runs (168 atoms): 20 s each on one H200.", "RPBE single point, with a search for lower electronic states, in the DFT code, 2 runs (168 atoms): 22 to 33 s each on one H200.", "RPBE single point, with a search for lower electronic states, in the DFT code, 2 runs (168 atoms): 22 to 30 s each on one H100.", "r²SCAN single point, with a search for lower electronic states, in the DFT code, 2 runs (168 atoms): 58 to 69 s each on one H100.", "PBEsol single point, with a search for lower electronic states, in the DFT code, 2 runs (168 atoms): 30 to 32 s each on one H100."]}